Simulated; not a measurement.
{"formula": "YbFe2P2", "space_group": "I4/mmm", "property": "orbital make-up of the electronic states", "method": {"name": "r²SCAN, with Löwdin's projections of the states", "program": "our DFT code", "known_error": "In our tests on 61 crystals, our DFT code and VASP agreed within 0.05 eV on a centre and 1 point on a share nine times in ten, but another choice of orbitals often changes a share by 10 to 60% of itself, and typically moves a centre by 0.1 eV, or by 0.3 for an early metal's d and 0.7 for a metal's p."}, "notes": ["Our DFT code projects the states on free atoms' orbitals, made orthogonal by Löwdin's method, and our own script averages over energy, so counts and shares are approximate.", "A shell's centre is the mean energy of the middle 80% of its filled states, over all its element's atoms, and its marks are the means around their 10% and 90% points. Its count includes its share of the bonds, so a formally empty shell has one too.", "Energies are from the Fermi level, and states are counted down to −12 eV, or −17 for Yb 5d and P 3p. A shell may have gaps between its marks, so its centre is a mean and needn't be a level. Weight in a distant band can pull a mark far out, and the centre too.", "Densities of states are of both spins, and are converged to about 5%, except beside narrow peaks and in dips. Those at the Fermi level are averaged over about 0.1 eV, so beside a steep edge they take in its tail.", "The rest of the states lies in shells that aren't named, such as most elements' outer s, or in no orbital, as between the atoms. Most metals' empty p shells aren't projected on, so their neighbours' counts and shares take in part of that weight.", "The d shell of Yb is wide enough to take in part of the neighbours' states, so its weight in the filled states and at the Fermi level can be too high.", "These states are calculated without spin–orbit coupling, which would split Yb 4f.", "The remaining notes are on the crystal's structure and ground state.", "r²SCAN binds trivalent Yb too weakly, by about 0.6 eV for each Yb atom beyond its usual error, and divalent YbCl₂ by 0.4, in our tests against measurement. It also puts Yb's filled 4f levels too high, which narrows the gap of a compound of divalent Yb or closes it.", "In square sheets of Fe in tetrahedra, r²SCAN gives moments that are too large, and often a gap. Real crystals with such sheets are mostly metals, with smaller moments or, as in FeSe and LiFeAs, no magnetic order."], "caution": "The crystal's structure or ground state is in some doubt; see the notes after the results.", "values": {"filled_shells": {"Yb 5d": {"electrons_per_atom": 2.2, "centre_eV": null, "lower_mark_eV": null, "upper_mark_eV": -0.7}, "Yb 4f": {"electrons_per_atom": 13.7, "centre_eV": -0.45, "lower_mark_eV": -0.6, "upper_mark_eV": -0.3}, "Fe 3d": {"electrons_per_atom": 7.1, "centre_eV": -2.11, "lower_mark_eV": -4.9, "upper_mark_eV": -0.6}, "P 3p": {"electrons_per_atom": 3.5, "centre_eV": -5.01, "lower_mark_eV": -6.9, "upper_mark_eV": -2.9}}, "states_at_the_fermi_level_per_eV_per_atom": 0.59, "mean_states_per_eV_per_atom_in_ranges_from_the_fermi_level": {"−1.5 to 0 eV": 2.71, "−0.3 to 0 eV": 1.21, "0 to 0.3 eV": 0.5, "0 to 1.5 eV": 0.63}, "shares_at_the_fermi_level_percent": {"Fe 3d": 43, "Yb 4f": 32, "Yb 5d": 12, "P 3p": 7, "the rest": 7}, "states_at_the_fermi_level_per_eV_per_atom_of_its_element": {"Yb 5d": 0.34, "Yb 4f": 0.94, "Fe 3d": 0.64, "P 3p": 0.1}}, "structure": {"cell": {"a": 3.79, "c": 9.518}, "sites": [["Yb", "2a", 0, 0, 0], ["Fe", "4d", 0, 0.5, 0.25], ["P", "4e", 0, 0, 0.366]], "relaxed_in": "r²SCAN", "starting_structure": "a calculated one from the Alexandria database"}, "ground_state": {"method": "r²SCAN", "program": "our DFT code", "energy_above_hull_meV_per_atom": 0, "magnetic_order": "antiferromagnetic", "kind_of_order_is_decided_in_this_method": false}, "notes_on_the_results": {"notes": ["Part of Yb 5d lies far down, among the s bands, which pull its lower mark down to −12.5 eV, and can pull its centre too, which comes out at −5.02 eV, so neither is given as a value.", "Within 1.5 eV of the Fermi level the density of states, per eV and atom and averaged over about 0.1 eV, is highest (10.45) at −0.45 eV. It stays above half of that from −0.58 to −0.33 eV. Within 1.5 eV of the Fermi level it is lowest (0.32) at +0.35 eV.", "The remaining notes are on the crystal's structure and ground state.", "The magnetic order is undecided, since the lowest states are too close to rank with confidence. DFT often gives a metal weak moments that the real one lacks, so this one's may not be real.", "Spin–orbit coupling takes the ground state's density of states at the Fermi level from 0.59 to 0.95 per eV per atom. So large a change may come from a sharp peak, and is then unreliable."]}, "run_times": {"this_property": ["Our DFT code, r²SCAN single point with density of states (10 atoms, 324 k-points, 2,023-point k-mesh for the density of states, spin-polarised): 43 s on 16 vCPUs (Intel Xeon)."]}}